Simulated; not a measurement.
{"material": "amorphous Fe₇₉B₁₄Si₄Nb₂Cu₁", "nominal_atomic_percent": {"B": 14.0, "Cu": 1.0, "Fe": 79.0, "Nb": 2.0, "Si": 4.0}, "how_its_cells_were_made": "The learned potential PET-OMat-S 1.0 cooled 4 melts of about 100 atoms (starting temperature 2500 to 2700 K) at 69 to 75 K/ps, with its pressure corrected to DFT's, to 45% of their starting temperature, and then to 300 K in a few ps. VASP, in r²SCAN at one k-point, with collinear spin from a ferromagnetic start, then relaxed each glass's atoms and volume at 0 K. So fast a quench leaves more disorder than a real glass has, and the composition may really crystallise or unmix.", "cell": "Number 2 of 4. One cell's values scatter about the glass's.", "atoms_in_the_cell": {"B": 13, "Cu": 1, "Fe": 77, "Nb": 2, "Si": 4}, "structure": {"method": "A learned potential's quench, relaxed in r²SCAN by VASP.", "cubic_cell_side_angstrom": 10.279, "positions_angstrom": {"B": [[2.09, 5.02, 10.26], [9.69, 4.63, 8.9], [1.3, 1.79, 0.43], [10.22, 9.5, 2.64], [7.99, 8.18, 8.1], [0.79, 6.7, 2.34], [9.26, 9.78, 10.14], [0.83, 7.48, 9.88], [7.32, 3.07, 9.45], [1.01, 7.94, 7.21], [3.5, 5.53, 5.39], [8.4, 10.13, 5.86], [6.56, 7.81, 1.86]], "Cu": [[3.96, 3.3, 8.17]], "Fe": [[5.7, 9.21, 3.44], [5.62, 4.4, 9.54], [4.71, 3.27, 1.92], [2.9, 2.63, 3.31], [4.02, 9.85, 9.11], [10.1, 8.23, 1.07], [2.83, 7.1, 6.63], [8.36, 3.76, 4.72], [7.8, 8.06, 0.03], [0.1, 5.42, 0.68], [2.35, 0.99, 5.25], [6.63, 1.74, 8.01], [1.78, 8.61, 2.42], [9.02, 6.38, 7.83], [8.08, 9.58, 2.19], [4.42, 5.05, 3.59], [6.33, 3.2, 3.59], [5.8, 9.5, 0.91], [1.75, 2.36, 7.07], [2.9, 3.23, 0.48], [6.67, 6.66, 3.62], [4.77, 7.28, 5.01], [1.06, 6.01, 8.55], [9.01, 2.58, 8.3], [1.1, 3.51, 9.15], [6.41, 5.72, 1.33], [6.4, 5.02, 5.27], [7.8, 1.01, 0.06], [4.45, 7.32, 2.43], [0.05, 0.66, 6.6], [1.41, 8.87, 5.23], [6.36, 9.98, 6.34], [0.82, 3.02, 2.06], [0.67, 6.45, 5.81], [1.92, 4.29, 4.68], [7.73, 8.58, 4.54], [3.95, 3.37, 5.56], [10.06, 8.6, 8.69], [2.27, 6.91, 0.79], [8.35, 1.89, 6.14], [6.94, 3.24, 1.14], [3.29, 0.95, 1.44], [1.49, 9.73, 0.06], [4.83, 7.81, 7.69], [4.96, 7.4, 10.21], [2.62, 1.44, 9.14], [6.13, 1.16, 2.2], [10.03, 0.72, 1.31], [9.33, 3.0, 0.33], [3.97, 9.4, 6.04], [3.56, 5.74, 8.93], [4.96, 5.37, 7.03], [8.56, 1.99, 2.66], [8.58, 6.76, 2.08], [8.08, 5.1, 10.07], [1.99, 9.94, 7.51], [2.36, 6.81, 3.94], [2.56, 8.0, 8.84], [0.19, 0.96, 9.05], [7.22, 0.8, 4.31], [4.75, 1.14, 4.41], [8.53, 4.4, 2.36], [0.28, 2.45, 4.49], [10.01, 7.81, 3.77], [6.9, 7.21, 6.47], [6.33, 9.41, 8.77], [2.22, 5.0, 2.27], [6.13, 2.62, 5.95], [9.35, 8.39, 6.33], [9.7, 0.13, 4.33], [0.04, 5.25, 3.64], [1.42, 0.65, 3.06], [6.63, 6.55, 8.77], [8.43, 10.26, 8.02], [4.24, 1.16, 7.13], [2.39, 4.74, 7.03], [7.41, 4.32, 7.51]], "Nb": [[5.18, 1.71, 10.02], [10.09, 4.2, 6.56]], "Si": [[4.12, 5.35, 0.96], [8.62, 6.21, 5.16], [3.53, 8.93, 0.94], [3.38, 9.38, 3.77]]}}, "density": {"method": "The volume that VASP's r²SCAN gave after the learned potential's quench.", "known_error": "Against 31 measured amorphous metals it was 3% high on average, and its root-mean-square error in a change was 9%.", "g_per_cm3": 7.34}}